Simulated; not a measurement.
{"formula": "InGa3N4", "space_group": "P3m1", "property": "point defect", "of": {"defect": "N vacancy", "site": ["N", "1b", "1/3", "2/3", 0.9181]}, "method": {"name": "HSE06 supercell at one k-point, with the atoms held where r²SCAN left them after a search in PBEsol, and corrected for its size", "program": "VASP 6.6.1, with our DFT code for the band gap and the permittivities, and pydefect 0.10.1 for the correction", "known_error": "Seven anion vacancies' levels were 0.5 eV from measured ones on average."}, "notes": ["VASP then ran HSE06 on one of the defect's structures and on the perfect cell, with the atoms held. Those are the states that were stable in r²SCAN or might become so, and the hybrid hasn't tested any other charge. The valence-band top is the perfect cell's highest level, moved by r²SCAN's step from its k-point to the true top, and the gap of 1.9 eV is HSE06's by our DFT code.", "A shallow level's depth isn't the hybrid's own, since the model takes its mass and permittivity from the study in r²SCAN."], "caution": "Some of these results are doubtful; see the notes after them.", "values": {"host_band_gap_eV": 1.86, "stable_charges": [1, 0], "further_charges_may_be_stable": true, "transition_levels": [{"charges": "+1/0", "above_valence_band_eV": 1.84, "below_conduction_band_eV": 0.02, "kind": "shallow donor"}]}, "structure": {"cell": {"a": 3.267, "c": 10.718}, "sites": [["In", "1a", 0, 0, 0], ["Ga", "1a", 0, 0, 0.4997], ["Ga", "1b", "1/3", "2/3", 0.2605], ["Ga", "1b", "1/3", "2/3", 0.7387], ["N", "1a", 0, 0, 0.2031], ["N", "1a", 0, 0, 0.6814], ["N", "1b", "1/3", "2/3", 0.4422], ["N", "1b", "1/3", "2/3", 0.9181]], "relaxed_in": "r²SCAN", "starting_structure": "a calculated one from the Alexandria database"}, "ground_state": {"method": "r²SCAN", "program": "our DFT code", "energy_above_hull_meV_per_atom": 64, "magnetic_order": "none"}, "notes_on_the_results": {"notes": ["Charges from +3 to +1 were calculated, in a supercell of 72 atoms whose images lie 9.8 Å apart. There, at one mean-value k-point, away from Γ, VASP relaxed seven defect structures with PBEsol, and then, with r²SCAN, the best at each charge that the defect held. A relaxation stops, often at its first step in the second functional, once it is predicted to gain under 4 meV more in the first or 8 meV in the second, and that gain is counted. One that runs out of steps may have up to 50 meV left. The size correction (after Kumagai and Oba) uses a static permittivity of 10.8 to 11.2 by axis. Of three sites it is on the one that is lowest at a charge of +3, by 1.74 and 1.74 eV in PBEsol. Its other charges were started only there, and on another site its levels may differ. Of the four sites that N has, only three were calculated.", "As the Fermi level rises through the gap, the defect's charge goes from +1 to 0. (+1/0) is shallow: no supercell had that charge, and a hydrogen-like model with a calculated band mass of 0.15 free-electron masses binds it by roughly 0.017 eV. No negative state was found to be stable in the gap.", "Counting from the valence-band top, the study from r²SCAN's energies, in the same gap, has (+1/0) shallow, about 0.017 eV from the conduction-band bottom by a hydrogen-like model.", "At a charge of +1, its nearest Ga (at first 1.92 Å away) moves about 0.4 Å outwards, and its 3 nearest In (at first 2.08 Å away) move about 0.15 Å inwards.", "No run was made at a charge of 0, so a deeper state there isn't ruled out. No run was made at a negative charge, since the search stops where PBEsol shows no level of the defect's own for more electrons, so such a state isn't ruled out.", "The remaining notes are on the crystal's structure and ground state.", "At its size, the gap in r²SCAN is typically 20 to 40% too narrow, by our tests, and can be under half the real one."]}, "run_times": {"this_property": ["Our DFT code, r²SCAN single point (8 atoms, 144 k-points): 4 s on 4 vCPUs (AMD EPYC).", "Our DFT code, HSE06 single point (8 atoms, 192 k-points): 21 s on 16 vCPUs (AMD EPYC).", "Our DFT code, r²SCAN single point with band energies (8 atoms, 225 k-points, bands at 4 k-points): 5 s on 4 vCPUs (AMD EPYC).", "Our DFT code, r²SCAN DFPT Γ-point phonons, permittivity and Born charges with their ground state (8 atoms, 225 k-points, 972-point k-mesh for the density and further k-points of its own for the field's response): 68 s on 16 vCPUs (AMD EPYC).", "pydefect, finite-size charge corrections, 12 runs: 2 to 4 s each on 4 vCPUs, summing to 33 s.", "Its runs, timed or not, include those on the perfect crystal, and the semilocal search for the defect's structures."]}}